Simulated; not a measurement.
{"formula": "ZrCo4In", "space_group": "F-43m", "property": "magnetic ground state among collinear orders", "method": {"name": "r²SCAN", "program": "dft", "known_error": "On metals of V to Ni other than oxides and halides in our tests, it told rightly whether a magnet has a net moment or is an antiferromagnet in 82 of 96, made strong magnets' net moments 14% too large on average, and gave moments to 13 of 22 that have no magnetic order. Its competing phases and elements may have used one too. Put on one zero, their energies agreed within 0.13 meV per atom in nine of ten, but about one magnetic run in fifty ended in another state."}, "notes": ["The moments are spins alone, and a site's is that within a sphere whose radius is about 0.4 of its atom's shortest bond.", "Moments that are too large can reverse the polarisation's sign, as they do in iron.", "r²SCAN puts the magnetic metals Cr, Fe and Co too low in energy beside many of their compounds, so one that has been made can seem unstable, most of all where that element is among its competing phases.", "In our tests r²SCAN made most magnetic metals' net moments too large, a few by over half. A weak moment can be several times too large, and even a large one may not be real."], "caution": "Some of these results are doubtful; see the notes after them.", "values": {"magnetic_order": "ferromagnetic", "kind_of_order_is_decided_in_this_method": true, "net_moment_μB_per_formula_unit": 6.52, "magnetisation_T": 0.91, "site_moments_μB": {"Zr": -0.36, "Co": 1.86}, "spin_polarisation_at_fermi_level_percent": -43, "list_of_orders": [{"order": "parallel spins", "energy_meV_per_magnetic_atom": 0}, {"order": "spins opposed in none of the Co–Co pairs at 2.43 Å and half at 2.48 Å", "energy_meV_per_magnetic_atom": 45}, {"order": "spins opposed in none of the Co–Co pairs at 2.43 Å and 2/3 at 2.48 Å", "energy_meV_per_magnetic_atom": 64}, {"order": "spins opposed in half of the Co–Co pairs at 2.43 Å and none at 2.48 Å", "energy_meV_per_magnetic_atom": 69}]}, "structure": {"cell": {"a": 6.949}, "sites": [["Zr", "4a", 0, 0, 0], ["Co", "16e", 0.6262, 0.6262, 0.6262], ["In", "4c", 0.25, 0.25, 0.25]], "relaxed_in": "r²SCAN", "starting_structure": "a calculated one from the Alexandria database"}, "ground_state": {"method": "r²SCAN", "program": "dft", "energy_above_hull_meV_per_atom": 37}, "notes_on_the_results": {"notes": ["By their coarse meshes of k-points, the list's energies can be several meV off.", "The polarisation is averaged over about 0.1 eV, and is negative since it favours the minority spin.", "The opposed moments on Zr are too small to count in the order's name, and over 0.5 μB they would make it ferrimagnetic.", "This is the lowest state found from nine collinear starts. The list's distances and energies, per Co, are from rougher runs with fewer k-points, on the structure relaxed from parallel spins. With the two compared states relaxed and with the full k-points, the best other state (spins opposed in half of the pairs at 2.43 Å and none at 2.48 Å) lies 40 meV per Co higher. The list leaves out further states, from +128 up.", "The best other state, which lay at +69 meV per Co in the rougher runs, has relaxed into a structure that differs from the ground state's by a strain of up to 1.7% and shifts of up to 0.10 Å. A start with parallel spins that is relaxed from there reaches no clearly lower form."]}}